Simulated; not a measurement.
{"formula": "Y2ZrZn6", "space_group": "P6/mmm", "property": "relaxed structure and formation energy", "method": {"name": "r²SCAN", "program": "dft", "known_error": "On alloys and other crystals with few anions or none in our tests, it missed measured formation enthalpies by 0.05 eV per atom and volumes by 1.5% on average. Its competing phases and elements may have used any of our builds. Put on one zero, their energies agreed within 0.13 meV per atom in nine of ten, but about one magnetic run in fifty ended in another state."}, "notes": ["A learned potential took the relaxation's first steps, and DFT finished it. No distortion of lower symmetry was looked for, except any that an order of spins or orbitals brings, so the crystal may be unstable against one.", "The hull is built from a list of measured and predicted phases of these elements, in the same method. Most of those were relaxed by a learned potential and then loosely by DFT, which in a few left the potential's cell as it was.", "In our tests the cohesive energies of 22 transition metals missed by 0.4 eV per atom on average, and a compound carries its elements' errors in proportion.", "The states at the Fermi level are averaged over about 0.1 eV.", "The formation energy is relative to hcp Y (ferromagnetic in r²SCAN, unlike the real metal; the moments lower that metal by about 40 meV per Y atom), ω-Zr (lower in r²SCAN than its usual form) and hcp Zn.", "Our list of phases has no other structure of this formula, so none was compared.", "r²SCAN can give a metal moments that are too large, or that the real one lacks, and can choose the wrong order."], "structure": {"cell": {"a": 7.586, "c": 3.4}, "sites": [["Y", "2c", "1/3", "2/3", 0], ["Zr", "1a", 0, 0, 0], ["Zn", "6k", 0.3277, 0, 0.5]], "relaxed_in": "r²SCAN", "before_relaxation": {"source": "a calculated one from the Alexandria database", "space_group": "P6/mmm", "cell": {"a": 7.681, "c": 3.39}, "sites": [["Y", "2c", "1/3", "2/3", 0], ["Zr", "1a", 0, 0, 0], ["Zn", "6k", 0.3274, 0, 0.5]]}}, "values": {"formation_energy_eV_per_atom": -0.392, "energy_above_hull_meV_per_atom": 35, "cohesive_energy_eV_per_atom": 2.92, "band_gap_eV": 0.0, "states_at_fermi_level_per_eV_per_atom": 0.52, "unenhanced_sommerfeld_coefficient_mJ_per_K2_per_mol_of_atoms": 1.21, "density_g_per_cm3": 6.48, "volume_Å3_per_atom": 18.83, "magnetic_order": "ferromagnetic", "kind_of_order_is_decided_in_this_method": true, "net_moment_μB_per_formula_unit": 0.68, "dimensions_of_bonding": 3, "is_polar": false, "nearest_neighbours_Å": {"Zn–Zn": 2.49, "Zr–Zn": 3.01, "Y–Zn": 3.06}, "neighbours": {"Y": "12 Zn at 3.06 Å and 2 Y at 3.40 Å", "Zr": "12 Zn at 3.01 Å and 2 Zr at 3.40 Å", "Zn": "3 Zn (2 at 2.49 and 1 at 2.61 Å), 2 Zr at 3.01 Å and 4 Y at 3.06 Å"}, "lowest_mixture_of_other_formulas": [{"formula": "YZn2", "space_group": "Imma", "share_of_atoms": 0.667, "formation_energy_eV_per_atom": -0.453, "structure_is_by_analogy": true}, {"formula": "ZrZn2", "space_group": "Fd-3m", "share_of_atoms": 0.333, "formation_energy_eV_per_atom": -0.374, "structure_is_from": "the Materials Project"}], "energy_above_that_mixture_meV_per_atom": 35}, "run_times": {"relaxation_and_ground_state": ["The learned potential PET-MAD, first guess at the structure, which DFT may not use (9 atoms): 11 s on 4 vCPUs (AMD EPYC).", "r²SCAN single point, 7 runs (9 atoms): from 9 s (250 k-points, light settings) to 36 s (735 k-points, spin-polarised) on 4 vCPUs (AMD EPYC), summing to 2.2 min.", "r²SCAN single point, 3 runs (spin-polarised): from 20 s (18 atoms, 180 k-points, light settings) to 32 s (18 atoms, 360 k-points) on 16 vCPUs (AMD EPYC), summing to 78 s.", "r²SCAN relaxation, 3 runs (spin-polarised): from 12 s (9 atoms, 275 k-points, 5 steps) to 1.8 min (18 atoms, 360 k-points, 4 steps) on 16 vCPUs, summing to 2.3 min.", "r²SCAN single point (18 atoms, 180 k-points, spin-polarised, light settings): 33 s on 16 vCPUs (AMD EPYC).", "r²SCAN single point (18 atoms, 5×5×5 k-mesh, spin-polarised, light settings): 37 s on 4 vCPUs (AMD EPYC).", "r²SCAN single point with band energies (9 atoms, 720 k-points, bands at 140 k-points, spin-polarised): 21 s on 16 vCPUs (AMD EPYC).", "Together these used 84 vCPU-minutes."]}}